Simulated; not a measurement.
{"formula": "Fe3Si", "space_group": "Pm-3m", "property": "Bader charges", "method": {"name": "r²SCAN, with Bader's analysis of the density", "program": "our DFT code", "known_error": "In our tests on over 100 crystals, our DFT code's and VASP's mean charges of an element differed by 0.01 e in the median, and by about 0.3 e at most, in perchlorates, where our DFT code's match a calculation with all the electrons."}, "notes": ["A Bader charge is not an oxidation state: in a salt it's usually smaller, and in an alloy it also counts how the atoms share the space.", "Our own script averages the atoms' charges, and gives any maximum of the density on a bond between two like atoms of a non-metal or metalloid to those atoms.", "Electrons between the atoms, as in an electride, count as an atom's unless the density has a maximum there.", "The remaining notes are on the crystal's structure and ground state.", "r²SCAN puts the magnetic metals Cr, Fe and Co too low in energy beside many of their compounds, so one that has been made can seem unstable, most of all where that element is among its competing phases.", "r²SCAN can give a metal moments that are too large, or that the real one lacks, and can choose the wrong order."], "values": {"mean_charges_e": {"Fe": 0.13, "Si": -0.39}, "mean_basin_volumes_Å3": {"Fe": 10.9, "Si": 13.8}}, "structure": {"cell": {"a": 3.597}, "sites": [["Fe", "3c", 0, 0.5, 0.5], ["Si", "1a", 0, 0, 0]], "relaxed_in": "r²SCAN", "starting_structure": "a calculated one from the Open Quantum Materials Database"}, "ground_state": {"method": "r²SCAN", "program": "our DFT code", "energy_above_hull_meV_per_atom": 14, "magnetic_order": "ferromagnetic"}, "notes_on_the_results": {"notes": ["The remaining notes are on the crystal's structure and ground state.", "The crystal lies 14 meV per atom above another structure of this formula, one from our own calculations in space group Pm-3n."]}, "run_times": {"this_property": ["Our DFT code, r²SCAN single point with Bader charges (4 atoms, 4,394 k-points, spin-polarised): 27 s on 4 vCPUs (AMD EPYC)."]}}